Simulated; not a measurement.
{"material": "amorphous Si₆₃Al₃₇ oxide", "family": "silicate glasses and oxynitrides", "design": {"base": "Si", "second": "Al", "second_percent": 37, "third": null, "third_percent": 0, "fourth": null, "fourth_percent": 0, "nitrogen": 0}, "nominal_atomic_percent": {"Al": 13.14, "O": 64.48, "Si": 22.38}, "method": "One cell of this glass, which learned potentials quenched from the melt and DFT then relaxed. One cell's values scatter about the glass's. Springs kept the hot anions from pairing. So fast a quench leaves more disorder than a real glass has, and the composition may really crystallise or unmix. VASP then calculated the cells in r²SCAN+rVV10 at one k-point, without spin. A cell counts as relaxed if no force is over 0.15 eV/Å. A learned potential proposes how the ions follow a strain or a field, and directions in which it slides are pinned. That can leave one cell's modulus a fifth too high. The moduli are Voigt's averages, an upper bound. Neighbours are counted within 1.32 times the cation's usual distance to its three nearest anions, and their means are over the cations. The mean bond length averages each kind of bond's median. The formation energy is from the elements' crystals and molecules, whose runs had their own cutoff and k-meshes, with no correction. The electrons' responses are plain r²SCAN's. The spectrum is of independent electrons on a finer mesh, with the empty bands raised by HSE06's shift. Tauc's line is fitted where α is 30,000 to 200,000 per cm, and no gap is given where it ends well below the cells' lowest transitions. The index is at 633 nm, from ε∞ in a finite field, with that spectrum's dispersion.", "check_against_measurements": {"summary": "Against measurements on dense films and bulk glasses of oxides and oxynitrides, this method's mean error, and its root-mean-square error in a change, were: density 1% low and 5% (45 cases); Young's modulus 18% low and 21% (29 cases); index 1% high and 3% (34 cases); dielectric constant κ 3% low and 37% (76 cases); Tauc gap 13% low and 23% (31 cases, and 1 with no value). Over amorphous materials of all sorts, they were 1% high and 2% for 50 bond lengths, and 1% high and 13% for 53 coordination numbers. No formation energy or thermal conductivity was compared.", "properties": {"density": {"bar": "met", "least_change_taken_as_resolved": "12%"}, "Young's modulus": {"bar": "missed, with an error in a change of 21% (23% among films), against a bar of 11% and 64% for predicting no change", "least_change_taken_as_resolved": "26%"}, "refractive index": {"bar": "missed, with an error in a change of 4.1% among films, against a bar of 3.5% and 19% for predicting no change", "least_change_taken_as_resolved": "7%"}, "dielectric constant κ": {"bar": "missed, with an error in a change of 37% (45% among films), against a bar of 15% and 90% for predicting no change", "least_change_taken_as_resolved": "57%"}, "Tauc gap": {"bar": "missed, with an error in a change of 23%, against a bar of 9% and 39% for predicting no change", "least_change_taken_as_resolved": "26%"}, "mean bond length": {"bar": "missed, with an error in a change of 2.7% among films, against a bar of 2% and 22% for predicting no change", "least_change_taken_as_resolved": "4%"}, "mean coordination number": {"bar": "missed, with an error in a change of 13% (15% among films), against a bar of 10% and 69% for predicting no change", "least_change_taken_as_resolved": "17%"}}}, "atoms_in_the_cell": {"Al": 14, "O": 67, "Si": 23}, "density_g_per_cm3": 2.267, "youngs_modulus_gpa": 78.212, "mean_coordination": 4.0, "mean_bond_length_angstrom": 1.672, "formation_energy_ev_per_atom": -3.005, "bulk_modulus_gpa": 49.907, "shear_modulus_gpa": 31.567, "failures": [], "structure_from_the_learned_potential": {"cubic_cell_side_angstrom": 11.551, "positions_angstrom": {"Al": [[2.579, 8.647, 8.816], [6.985, 4.01, 7.891], [4.541, 9.422, 1.331], [0.867, 4.387, 6.745], [6.139, 11.231, 11.001], [1.483, 2.315, 0.003], [9.492, 7.612, 5.823], [6.463, 4.543, 2.792], [8.432, 1.649, 2.941], [9.749, 4.786, 7.012], [6.469, 8.576, 10.708], [2.944, 5.116, 4.669], [0.077, 4.55, 1.957], [7.852, 6.427, 0.852]], "O": [[6.147, 9.79, 1.994], [3.655, 9.962, 8.485], [1.786, 3.143, 10.102], [8.72, 10.163, 8.659], [0.207, 7.726, 0.348], [3.769, 1.991, 8.862], [2.812, 1.325, 0.491], [9.317, 2.094, 4.352], [5.682, 7.345, 5.401], [4.893, 0.371, 7.149], [5.273, 5.254, 1.828], [1.549, 5.878, 9.813], [10.188, 4.296, 1.151], [1.871, 3.257, 7.46], [6.271, 9.775, 7.63], [6.451, 9.731, 4.583], [3.598, 4.647, 8.858], [9.381, 0.351, 10.583], [10.909, 7.309, 9.482], [8.671, 7.861, 1.331], [7.844, 5.616, 2.465], [3.075, 6.265, 3.422], [6.117, 2.598, 7.929], [8.994, 5.879, 5.819], [4.203, 8.673, 3.627], [8.665, 3.994, 7.993], [8.399, 8.429, 6.792], [10.833, 8.563, 2.695], [4.283, 9.583, 6.027], [1.718, 7.827, 7.504], [6.288, 7.05, 0.182], [2.448, 3.547, 4.147], [8.876, 7.407, 4.012], [9.588, 4.611, 3.824], [9.254, 1.293, 1.531], [3.455, 10.677, 1.818], [1.952, 1.194, 2.938], [5.886, 0.524, 9.561], [6.22, 0.881, 0.708], [4.473, 1.436, 2.628], [4.47, 4.942, 5.423], [10.868, 3.726, 5.939], [7.223, 8.041, 9.253], [1.291, 9.115, 9.92], [11.183, 7.563, 5.858], [1.601, 5.697, 5.803], [7.588, 10.074, 10.991], [10.254, 9.483, 10.739], [3.664, 7.367, 9.379], [3.894, 5.602, 11.254], [2.025, 8.126, 4.911], [6.889, 5.142, 4.527], [5.163, 9.712, 11.192], [11.439, 1.674, 0.119], [6.856, 2.771, 2.614], [0.033, 3.192, 3.413], [8.598, 9.875, 3.104], [10.759, 4.76, 10.232], [7.051, 0.439, 3.182], [4.107, 7.734, 1.263], [8.335, 5.341, 11.185], [0.362, 6.15, 2.437], [1.816, 8.376, 2.356], [1.492, 3.483, 1.554], [9.106, 2.812, 10.911], [6.408, 5.435, 7.147], [11.289, 5.311, 7.811]], "Si": [[4.756, 10.323, 7.405], [7.648, 9.066, 8.064], [9.035, 10.393, 10.222], [3.199, 5.912, 9.801], [0.434, 7.682, 1.927], [9.249, 8.456, 2.676], [9.563, 4.317, 11.221], [5.986, 1.376, 2.17], [7.028, 10.276, 3.192], [11.502, 8.487, 10.477], [2.796, 7.831, 3.513], [8.467, 5.75, 4.116], [4.796, 6.396, 0.772], [3.154, 0.669, 1.895], [1.215, 7.401, 6.083], [1.638, 2.756, 3.055], [9.852, 1.522, 0.031], [2.756, 3.227, 8.831], [5.151, 8.823, 4.944], [0.012, 5.849, 9.397], [10.321, 3.322, 4.443], [5.189, 1.373, 8.401], [5.775, 5.768, 5.742]]}}, "structure_relaxed_by_dft": {"cubic_cell_side_angstrom": 11.536, "positions_angstrom": {"Al": [[2.588, 8.634, 8.813], [6.984, 4.018, 7.895], [4.532, 9.405, 1.334], [0.868, 4.379, 6.727], [6.123, 11.207, 10.991], [1.483, 2.329, 0.006], [9.484, 7.6, 5.805], [6.457, 4.536, 2.8], [8.415, 1.654, 2.952], [9.746, 4.787, 7.007], [6.445, 8.553, 10.699], [2.943, 5.105, 4.661], [0.058, 4.547, 1.967], [7.838, 6.411, 0.841]], "O": [[6.139, 9.769, 1.986], [3.652, 9.958, 8.477], [1.802, 3.158, 10.094], [8.707, 10.142, 8.658], [0.202, 7.684, 0.343], [3.77, 1.985, 8.852], [2.812, 1.338, 0.496], [9.299, 2.079, 4.369], [5.678, 7.338, 5.398], [4.899, 0.375, 7.132], [5.264, 5.237, 1.834], [1.555, 5.883, 9.798], [10.159, 4.311, 1.146], [1.881, 3.263, 7.448], [6.267, 9.762, 7.61], [6.447, 9.72, 4.576], [3.614, 4.648, 8.843], [9.364, 0.343, 10.587], [10.888, 7.298, 9.461], [8.651, 7.847, 1.322], [7.834, 5.609, 2.455], [3.076, 6.247, 3.407], [6.122, 2.603, 7.935], [8.993, 5.868, 5.803], [4.206, 8.659, 3.614], [8.662, 4.012, 8.004], [8.391, 8.408, 6.783], [10.822, 8.57, 2.675], [4.273, 9.575, 6.015], [1.755, 7.806, 7.491], [6.267, 7.028, 0.179], [2.428, 3.542, 4.147], [8.875, 7.403, 3.999], [9.569, 4.591, 3.806], [9.24, 1.308, 1.539], [3.454, 10.664, 1.825], [1.932, 1.187, 2.929], [5.883, 0.508, 9.544], [6.192, 0.879, 0.704], [4.46, 1.442, 2.637], [4.468, 4.928, 5.415], [10.859, 3.735, 5.929], [7.208, 8.027, 9.246], [1.29, 9.09, 9.906], [11.175, 7.562, 5.866], [1.605, 5.692, 5.793], [7.569, 10.048, 10.984], [10.239, 9.463, 10.738], [3.684, 7.363, 9.378], [3.871, 5.582, 11.251], [2.026, 8.112, 4.891], [6.882, 5.148, 4.524], [5.146, 9.692, 11.175], [11.425, 1.689, 0.107], [6.85, 2.77, 2.616], [0.023, 3.189, 3.399], [8.589, 9.87, 3.091], [10.753, 4.75, 10.217], [7.036, 0.437, 3.166], [4.095, 7.72, 1.264], [8.313, 5.338, 11.143], [0.338, 6.144, 2.467], [1.818, 8.363, 2.338], [1.479, 3.49, 1.547], [9.085, 2.808, 10.89], [6.397, 5.437, 7.154], [11.288, 5.308, 7.796]], "Si": [[4.751, 10.312, 7.39], [7.638, 9.046, 8.051], [9.019, 10.372, 10.223], [3.204, 5.905, 9.792], [0.431, 7.666, 1.926], [9.238, 8.452, 2.66], [9.545, 4.316, 11.195], [5.971, 1.38, 2.167], [7.019, 10.265, 3.184], [11.484, 8.465, 10.468], [2.8, 7.815, 3.494], [8.462, 5.745, 4.099], [4.782, 6.376, 0.78], [3.145, 0.671, 1.899], [1.225, 7.39, 6.073], [1.627, 2.752, 3.046], [9.836, 1.526, 0.039], [2.765, 3.227, 8.817], [5.146, 8.81, 4.935], [0.016, 5.839, 9.379], [10.302, 3.31, 4.441], [5.191, 1.372, 8.389], [5.769, 5.762, 5.739]]}}, "run_times": ["melt and quench on the learned potential PET-MAD-S 1.6 (with VASP's single points, to correct its pressure), 5 runs (96 to 104 atoms): 5,794 to 7,646 s each on 4 vCPUs (AMD EPYC).", "r²SCAN+rVV10 relaxation in VASP, 6 runs (96 to 104 atoms): 206 to 444 s each on 16 vCPUs (AMD EPYC, Intel Xeon).", "r²SCAN response to a field in VASP, 4 runs (96 to 104 atoms): 847 to 1,836 s each on 16 vCPUs (AMD EPYC, Intel Xeon).", "r²SCAN+rVV10 force constants in VASP, 4 runs (96 to 104 atoms): 423 to 668 s each on 16 vCPUs (AMD EPYC, Intel Xeon).", "r²SCAN+rVV10 elastic constants in VASP, 6 runs (96 to 104 atoms): 647 to 1,533 s each on 16 vCPUs (AMD EPYC, Intel Xeon).", "HSE06 levels in VASP, 4 runs (96 to 104 atoms): 106 to 157 s each on 16 vCPUs (AMD EPYC, Intel Xeon).", "r²SCAN optical spectrum in VASP, 4 runs (96 to 104 atoms): 312 to 807 s each on 16 vCPUs (AMD EPYC, Intel Xeon).", "r²SCAN response to a field in VASP (again, by damped steps, as the Born charges had missed their sum rule), 2 runs (96 to 101 atoms): 926 to 1,454 s each on 16 vCPUs (AMD EPYC, Intel Xeon).", "melt and quench on the learned potential PET-MAD-S 1.6 (101 atoms): 3,654 s on 4 vCPUs (Intel Xeon)."]}